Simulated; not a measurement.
{"formula": "Ba4OBr6", "space_group": "P6_3mc", "property": "refractive index and optical absorption", "method": {"name": "r²SCAN+rVV10 by independent particles, moved to HSE06's gap, without excitons, local fields, phonons or spin–orbit coupling", "program": "dft", "known_error": "In our tests on 54 crystals with direct gaps over 1.2 eV, it missed the refractive index measured below the gap by 3% on average, while Abbe numbers were about a quarter too high, and absorption near the edge was often only half the measured."}, "notes": ["The remaining notes are on the crystal's structure and ground state.", "The gap of a halide in r²SCAN+rVV10 is typically 25 to 35% too narrow, by our tests."], "values": {"refractive_index_at_long_wavelengths": 1.83, "electronic_permittivity": 3.36, "refractive_index_at_589_nm": 1.87, "birefringence_at_long_wavelengths": 0.005, "birefringence_at_589_nm": 0.005, "abbe_number": 36, "onset_of_direct_absorption_at_1_per_μm_eV": 5.86, "onset_above_band_gap_eV": 0.15, "onset_of_direct_absorption_at_10_per_μm_eV": 6.22, "direct_absorption_at_589_nm_per_μm": 0, "efficiency_of_an_ideal_solar_cell_0.5_μm_thick_by_direct_absorption_percent": 0.0}, "structure": {"cell": {"a": 10.326, "c": 7.861}, "sites": [["Ba", "2b", "1/3", "2/3", 0], ["Ba", "6c", 0.1989, 0.8011, 0.4179], ["O", "2b", "1/3", "2/3", 0.3189], ["Br", "6c", 0.1413, 0.8587, 0.0228], ["Br", "6c", 0.4703, 0.5297, 0.7106]], "relaxed_in": "r²SCAN+rVV10", "starting_structure": "a calculated one from the Materials Project"}, "ground_state": {"method": "r²SCAN+rVV10", "program": "dft", "energy_above_hull_meV_per_atom": 0, "magnetic_order": "none"}, "notes_on_the_results": {"notes": ["Every transition is moved up by 0.72 eV, which makes the least direct gap 5.78 eV, as in HSE06. The band gap in HSE06 is 5.72 eV, and without phonons nothing is absorbed between the two.", "The transition across r²SCAN+rVV10's least direct gap, at Γ, is allowed: its Kane energy 2|p|²/m is 1.98 eV, as a mean over polarisations (3.0 across c and 0.00 along c). That is summed over the 2 transitions within about 0.03 eV of the lowest. Another strong transition lies only 0.12 eV higher, and isn't counted.", "Some polarisation reaches 1 per μm at 5.83 eV, and at 5.92 eV all of them do, a spread of 0.09 eV. By axis, it is first reached at 5.83 eV across c and 5.92 eV along c.", "Up to 13 eV, the mean ε₂, smoothed, has a peak of 6.8 at 8.1 eV.", "The onsets share the error of HSE06's gap. In our tests on crystals other than halides to which it gave 4 to 6 eV, HSE06 missed 14 measured band gaps by 0.4 eV on average, nearly always too narrow, and 28 edges of absorption by as much, either way."]}, "run_times": {"this_property": ["HSE06 single point with band energies (22 atoms, 12 k-points, bands at 4 k-points): 59 s on 16 vCPUs (AMD EPYC).", "r²SCAN+rVV10 single point with independent-particle optics (22 atoms, 36 k-points, 165 empty bands): 16 min on 16 vCPUs (AMD EPYC).", "r²SCAN+rVV10 single point with independent-particle optics (22 atoms, 36 k-points, 1 k-point for the optics, 108 empty bands): 1.7 min on 4 vCPUs (AMD EPYC).", "Together these used 4.8 vCPU-hours."]}}